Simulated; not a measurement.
{"formula": "V5S8", "space_group": "C2/m", "property": "altermagnetism and spin splitting", "method": {"name": "r²SCAN", "program": "dft", "known_error": "Its classing of a given order agreed with a second analysis for all 137 antiferromagnets in our tests, so it is as sure as the calculated order and structure."}, "notes": ["The remaining notes are on the crystal's structure and ground state.", "r²SCAN can choose the wrong magnetic order, or give one to a crystal that really has none."], "caution": "The crystal's structure or ground state is in some doubt; see the notes after the results.", "structure": {"cell": {"a": 11.388, "b": 6.846, "c": 8.058, "beta": 134.02}, "sites": [["V", "2a", 0, 0, 0], ["V", "4h", 0, 0.2804, 0.5], ["V", "4i", 0.2778, 0, 0.0352], ["S", "4i", 0.0141, 0, 0.3186], ["S", "4i", 0.4435, 0, 0.6577], ["S", "8j", 0.21, 0.2457, 0.1675]], "relaxed_in": "r²SCAN", "starting_structure": "a calculated one from the Materials Project"}, "values": {"is_altermagnet": false, "largest_spin_moment_within_a_sphere_μB": 1.77}, "measured": ["Measured: ordered moment 1.5 μB (for V, neutron diffraction)."], "ground_state": {"method": "r²SCAN", "program": "dft", "energy_above_hull_meV_per_atom": 0, "magnetic_order": "antiferromagnetic"}, "notes_on_the_results": {"notes": ["In the calculated order, spins are parallel out to 3.09 Å, and opposed in half of the V3–V3 pairs at 3.46 Å and in half of the V2–V3 pairs at 3.65 Å. An element's sites are numbered as they come in the structure. The real crystal's pattern can be another.", "It isn't an altermagnet, since a translation takes one spin's atoms to the other's, which makes the two spins' bands the same at every k-point. None of the orders that were searched is one.", "The remaining notes are on the crystal's structure and ground state.", "Only estimates put some other structures of this formula higher, so one may still be lower. They rest partly on a stored DFT result in the DFT code's r²SCAN+rVV10, shifted by a fit to the scale of the DFT code's r²SCAN, and partly on a structure that a learned potential relaxed, and DFT didn't.", "In its magnetic order, a distortion strains the crystal by up to 0.9% and shifts atoms by up to 0.07 Å, which is averaged out in the structure that is given.", "Calculated moments can open a gap as narrow as this crystal's in one that is really a metal, as r²SCAN's do in TaSe₂, though a real gap may also be wider."]}}